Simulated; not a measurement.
{"formula": "Sc5CoNi4", "space_group": "P4/mmm", "property": "electric field gradients and quadrupole couplings", "method": {"name": "r²SCAN", "program": "dft", "known_error": "In our tests on 74 crystals, none a known magnet or with a U, 83 quadrupole couplings lay typically 10% from the measured ones, but small ones can be far off, and in four salts with nearly degenerate d orbitals Fe's Mössbauer splittings were mostly 1.6 to 3 times too large."}, "notes": ["The gradients are those of the magnetic state, whose order, uneven filling of the orbitals or slight distortion can give a site a gradient or an asymmetry that the structure's symmetry forbids. An NQR line leaves out the hyperfine field of that order, which would split it.", "The remaining notes are on the crystal's structure and ground state.", "r²SCAN puts the magnetic metals Cr, Fe and Co too low in energy beside many of their compounds, so one that has been made can seem unstable, most of all where that element is among its competing phases.", "r²SCAN can give a metal moments that are too large, or that the real one lacks, and can choose the wrong order."], "caution": "Some of these results are doubtful; see the notes after them.", "values": {"sites": null}, "structure": {"cell": {"a": 3.153, "c": 15.677}, "sites": [["Sc", "1a", 0, 0, 0], ["Sc", "2g", 0, 0, 0.2002], ["Sc", "2g", 0, 0, 0.4012], ["Co", "1d", 0.5, 0.5, 0.5], ["Ni", "2h", 0.5, 0.5, 0.1006], ["Ni", "2h", 0.5, 0.5, 0.2991]], "relaxed_in": "r²SCAN", "starting_structure": "a calculated one from the Alexandria database"}, "ground_state": {"method": "r²SCAN", "program": "dft", "energy_above_hull_meV_per_atom": 5, "magnetic_order": "antiferromagnetic"}, "notes_on_the_results": {"notes": ["The gradients are for atoms at rest. Vzz is the tensor's principal value of largest size, in 10²¹ V/m², and η its asymmetry. C_Q is the size of eQVzz/h, for ⁴⁵Sc, which has spin 7/2 and Q = −220 mb (Stone, IAEA, INDC(NDS)-0833, 2021). A site's number counts its element's sites in the structure's order. None is given as a value, since a gradient at Sc didn't settle.", "The gradient at Sc1 didn't settle, since its Vzz of about +0.14 changes by 0.08 on a coarser mesh of k-points.", "At Sc2, Vzz = +0.34 along c and η = 0, so ⁴⁵Sc has C_Q = 1.83 MHz and its highest NQR line at 0.393 MHz. A coarser mesh of k-points changes it by 23%.", "The gradient at Sc3 didn't settle, since its Vzz of about +0.14 changes by 0.09 on a coarser mesh of k-points.", "Vzz at other sites: Co +1.58, Ni1 −0.04, Ni2 −0.10.", "At another element's site that isn't called unsure, a coarser mesh of k-points may change the gradient by up to a quarter, or by 0.04 × 10²¹ V/m² where it is small."]}, "run_times": {"this_property": ["r²SCAN single point with electric field gradients, 2 runs (20 atoms, spin-polarised): 49 s (288 k-points) and 80 s (578 k-points) on 16 vCPUs (AMD EPYC)."]}}